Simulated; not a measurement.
{"formula": "LiNiSi4O10", "space_group": "P2/c", "property": "electric field gradients and quadrupole couplings", "method": {"name": "r²SCAN+U (U = 2.4 eV on Ni)", "program": "our DFT code", "known_error": "In our tests on 74 crystals, none a known magnet or with a U, 83 quadrupole couplings lay typically 10% from the measured ones, but small ones can be far off, and in four salts with nearly degenerate d orbitals Fe's Mössbauer splittings were mostly 1.6 to 3 times too large."}, "notes": ["The gradients are for atoms at rest. Vzz is the tensor's principal value of largest size. A coupling is the size of eQVzz/h, for the isotope's tabulated quadrupole moment Q (Stone, IAEA, INDC(NDS)-0833, 2021). A site's number counts its element's sites in the structure's order.", "The gradient at Ni is less sure than the known error says. In our repeats of gradients over 0.3 × 10²¹ V/m² that passed our other checks, our DFT code's and VASP's sizes differed by over a quarter at 17 of 48 sites of Ni and 12 of 44 of Ir, against 4% of all others.", "The gradients are those of the magnetic state, whose order, uneven filling of the orbitals or slight distortion can give a site a gradient or an asymmetry that the structure's symmetry forbids. Where it makes a site's atoms differ, the largest is given. An NQR line leaves out the hyperfine field of that order, which would split it.", "The remaining notes are on the crystal's structure and ground state.", "In our tests on oxides, the gap in r²SCAN with a U missed measured ones by 0.5 eV on average, and was about as often too wide as too narrow.", "r²SCAN+U can choose the wrong magnetic order, or give one to a crystal that really has none."], "caution": "Some of these results are doubtful; see the notes after them.", "structure": {"cell": {"a": 7.707, "b": 5.189, "c": 11.86, "beta": 112.17}, "sites": [["Li", "2e", 0, 0.2609, 0.25], ["Ni", "2e", 0, 0.761, 0.25], ["Si", "4g", 0.2924, 0.0551, 0.6464], ["Si", "4g", 0.2928, 0.4502, 0.9977], ["O", "2b", 0.5, 0.5, 0], ["O", "2f", 0.5, 0.9491, 0.25], ["O", "4g", 0.1368, 0.0005, 0.7043], ["O", "4g", 0.1405, 0.4776, 0.8605], ["O", "4g", 0.2498, 0.3371, 0.5835], ["O", "4g", 0.2788, 0.1629, 0.0462]], "relaxed_in": "r²SCAN+U (U = 2.4 eV on Ni)", "starting_structure": "a calculated one from the Alexandria database"}, "values": {"sites": {"Li": {"Vzz_1e21_V_per_m2": 0.05, "asymmetry": 0.87, "Vzz_axis": "along b", "isotope": "7Li", "quadrupole_coupling_size_MHz": 0.048, "highest_NQR_line_MHz": 0.027}, "Ni": {"Vzz_1e21_V_per_m2": -3.65, "asymmetry": 0.75, "isotope": "61Ni", "quadrupole_coupling_size_MHz": 14.3, "highest_NQR_line_MHz": 7.8}, "Si1": {"Vzz_1e21_V_per_m2": -1.17, "asymmetry": 0.32}, "Si2": {"Vzz_1e21_V_per_m2": -1.29, "asymmetry": 0.31}, "O1": {"Vzz_1e21_V_per_m2": 9.9, "asymmetry": 0.04, "isotope": "17O", "quadrupole_coupling_size_MHz": 6.13, "highest_NQR_line_MHz": 1.84}, "O2": {"Vzz_1e21_V_per_m2": 9.93, "asymmetry": 0.01, "isotope": "17O", "quadrupole_coupling_size_MHz": 6.15, "highest_NQR_line_MHz": 1.84}, "O3": {"Vzz_1e21_V_per_m2": 7.03, "asymmetry": 0.65, "isotope": "17O", "quadrupole_coupling_size_MHz": 4.35, "highest_NQR_line_MHz": 1.22}, "O4": {"Vzz_1e21_V_per_m2": 7.27, "asymmetry": 0.58, "isotope": "17O", "quadrupole_coupling_size_MHz": 4.5, "highest_NQR_line_MHz": 1.28}, "O5": {"Vzz_1e21_V_per_m2": 9.24, "asymmetry": 0.17, "isotope": "17O", "quadrupole_coupling_size_MHz": 5.72, "highest_NQR_line_MHz": 1.71}, "O6": {"Vzz_1e21_V_per_m2": 9.58, "asymmetry": 0.16, "isotope": "17O", "quadrupole_coupling_size_MHz": 5.93, "highest_NQR_line_MHz": 1.77}}}, "ground_state": {"method": "r²SCAN+U", "program": "our DFT code", "energy_above_hull_meV_per_atom": 71, "magnetic_order": "antiferromagnetic", "kind_of_order_is_decided_in_this_method": false}, "notes_on_the_results": {"notes": ["Where the asymmetry is near 1, Vzz's sign and axis say little.", "The remaining notes are on the crystal's structure and ground state.", "The magnetic order is undecided, since the lowest states are too close to rank with confidence.", "The electrons with a U may settle in several states, and this is the lowest that a search found in this cell."]}, "run_times": {"this_property": ["Our DFT code, r²SCAN+U single point with electric field gradients (32 atoms, 96 k-points, spin-polarised): 65 s on 16 vCPUs (Intel Xeon)."]}}